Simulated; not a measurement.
{"formula": "HfO2", "space_group": "Pnma", "property": "point defect", "of": {"defect": "interstitial H"}, "method": {"name": "HSE06 supercell at one k-point, with the atoms held where r²SCAN left them after a search in PBEsol, and corrected for its size", "program": "VASP 6.6.1, with our DFT code for the band gap and the permittivities, and pydefect 0.10.1 for the correction", "known_error": "Hydrogen's levels were 0.09 eV from measured ones on average in eight semiconductors, though in wide gaps it came out deep where a shallow state is also seen."}, "notes": ["Charges from +1 to −1 were calculated, in a supercell of 96 atoms whose images lie 10.8 Å apart. There, at one mean-value k-point, away from Γ, VASP relaxed 13 defect structures with PBEsol, and then, with r²SCAN, the best at each charge that the defect held. A relaxation stops, often at its first step in the second functional, once it is predicted to gain under 4 meV more in the first or 8 meV in the second, and that gain is counted. One that runs out of steps may have up to 50 meV left. The size correction (after Kumagai and Oba) uses a static permittivity of 25 to 27 by axis.", "Only its likeliest places were calculated, so a lower one may have been missed. Only the nearest neighbours are listed, so longer bonds may be left out.", "The remaining notes are on the crystal's structure and ground state.", "The gap in r²SCAN is typically 20 to 30% too narrow, by our tests."], "caution": "Some of these results are doubtful; see the notes after them.", "structure": {"cell": {"a": 5.541, "b": 3.317, "c": 6.468}, "sites": [["Hf", "4c", 0.2479, 0.25, 0.109], ["O", "4c", 0.3602, 0.25, 0.4244], ["O", "4c", 0.4775, 0.25, 0.8404]], "relaxed_in": "r²SCAN", "starting_structure": "a calculated one from the Materials Project"}, "values": {"host_band_gap_eV": 4.98, "stable_charges": [1, -1], "transition_levels": [{"charges": "+1/-1", "above_valence_band_eV": 3.92, "below_conduction_band_eV": 1.06}]}, "ground_state": {"method": "r²SCAN", "program": "our DFT code", "energy_above_hull_meV_per_atom": 116, "magnetic_order": "none"}, "notes_on_the_results": {"notes": ["VASP then ran HSE06 on three of the defect's structures and on the perfect cell, with the atoms held. Those are the states that were stable in r²SCAN or might become so, and the hybrid hasn't tested any other charge. The valence-band top is the perfect cell's highest level, moved by r²SCAN's step from its k-point to the true top, and the gap of 5.0 eV is HSE06's by our DFT code. These values leave out spin–orbit coupling, which narrows the ground state's gap by 0.05 eV.", "As the Fermi level rises through the gap, the defect's charge goes from +1 to −1. (+1/−1) lies 3.92 eV above the valence-band top and 1.06 eV below the conduction-band bottom. It takes more than one electron at once (negative U), and there the charge 0 lies 0.74 eV higher.", "Counting from the valence-band top, the study from r²SCAN's energies, in the same gap, has (+1/−1) at 3.85 eV.", "At a charge of +1, it has 1 O at 1.00 Å. At a charge of −1, it has 2 Hf at 1.81 Å and 3 O at 1.82 to 2.14 Å.", "HSE06 often makes so wide a gap too narrow, by a few tenths of an eV or, in the widest, by over 2 eV, so levels may lie further from one edge or both than is given, and one just inside the true gap may be missed.", "The remaining notes are on the crystal's structure and ground state.", "The crystal lies 116 meV per atom above another structure of this formula, a measured one (COD 1528988) in space group P2_1/c."]}, "run_times": {"this_property": ["Our DFT code, r²SCAN single point (12 atoms, 72 k-points): 4 s on 4 vCPUs (Intel Xeon 6975P-C).", "Our DFT code, HSE06 single point (12 atoms, 54 k-points): 21 s on 16 vCPUs (AMD EPYC).", "Our DFT code, r²SCAN single point with band energies (12 atoms, 250 k-points, bands at 4 k-points): 8 s on 4 vCPUs (AMD EPYC 9R45).", "Our DFT code, r²SCAN DFPT Γ-point phonons, permittivity and Born charges with their ground state (12 atoms, 72 k-points, further k-points of its own for the field's response): 21 s on 16 vCPUs (AMD EPYC).", "pydefect, finite-size charge corrections, 17 runs: 2 to 3 s each on 4 vCPUs, summing to 39 s.", "Its runs, timed or not, include those on the perfect crystal, and the semilocal search for the defect's structures."]}}